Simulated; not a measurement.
{"formula": "Li6BrCl5", "space_group": "C2/m", "property": "electric field gradients and quadrupole couplings", "method": {"name": "r²SCAN", "program": "dft", "known_error": "In our tests on 74 crystals, 83 quadrupole couplings of various elements lay typically 10% from the measured ones, and within 25% four times in five, though small ones can be far off."}, "notes": ["The gradients are for atoms at rest. Vzz is the tensor's principal value of largest size. A coupling is the size of eQVzz/h, for the isotope's tabulated quadrupole moment Q (Stone, IAEA, INDC(NDS)-0833, 2021). A site's number counts its element's sites in the structure's order.", "The remaining notes are on the crystal's structure and ground state.", "The gap of a halide in r²SCAN is typically 25 to 35% too narrow, by our tests."], "values": {"sites": {"Li1": {"Vzz_1e21_V_per_m2": -0.017, "asymmetry": 0.38, "isotope": "7Li", "quadrupole_coupling_size_MHz": 0.016, "highest_NQR_line_MHz": 0.008}, "Li2": {"Vzz_1e21_V_per_m2": -0.017, "asymmetry": 0.19, "isotope": "7Li", "quadrupole_coupling_size_MHz": 0.016, "highest_NQR_line_MHz": 0.008}, "Br": {"Vzz_1e21_V_per_m2": -0.32, "asymmetry": 0.33, "isotope": "79Br", "quadrupole_coupling_size_MHz": 2.37, "highest_NQR_line_MHz": 1.21}, "Cl1": {"Vzz_1e21_V_per_m2": -1.05, "asymmetry": 0.13, "Vzz_axis": "at 89° to its shortest bond (to Li)", "isotope": "35Cl", "quadrupole_coupling_size_MHz": 2.08, "highest_NQR_line_MHz": 1.04}, "Cl2": {"Vzz_1e21_V_per_m2": 0.71, "asymmetry": 0.06, "Vzz_axis": "at 53° to its shortest bond (to Li)", "isotope": "35Cl", "quadrupole_coupling_size_MHz": 1.41, "highest_NQR_line_MHz": 0.703}, "Cl3": {"Vzz_1e21_V_per_m2": -0.59, "asymmetry": 0.67, "Vzz_axis": "along c", "isotope": "35Cl", "quadrupole_coupling_size_MHz": 1.17, "highest_NQR_line_MHz": 0.627}}}, "structure": {"cell": {"a": 6.344, "b": 10.992, "c": 6.34, "beta": 109.46}, "sites": [["Li", "4i", 0.2597, 0, 0.7447], ["Li", "8j", 0.2431, 0.3277, 0.7467], ["Br", "2a", 0, 0, 0], ["Cl", "2d", 0, 0.5, 0.5], ["Cl", "4g", 0, 0.3336, 0], ["Cl", "4h", 0, 0.168, 0.5]], "relaxed_in": "r²SCAN", "starting_structure": "a calculated one from the Alexandria database"}, "ground_state": {"method": "r²SCAN", "program": "dft", "energy_above_hull_meV_per_atom": 7, "magnetic_order": "none"}, "notes_on_the_results": {"notes": ["By Löwdin's projections, Cl1's p orbital along the axis of Vzz holds 1.93 electrons, and the two across it 1.92 each on average; Cl2's p orbital along the axis of Vzz holds 1.92 electrons, and the two across it 1.93 each on average; Cl3's p orbital along the axis of Vzz holds 1.93 electrons, and the two across it 1.92 each on average. These counts move charge from anions to cations, so they compare only between sites with like neighbours, and to about 0.03 electron. In our tests an imbalance of under 0.2 electron followed the gradient poorly."]}, "run_times": {"this_property": ["r²SCAN single point with electric field gradients (12 atoms, 192 k-points): 16 s on 4 vCPUs (Intel Xeon).", "r²SCAN single point (12 atoms, 192 k-points): 21 s on 4 vCPUs (Intel Xeon).", "Together these used 2.5 vCPU-minutes."]}}